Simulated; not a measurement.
{"formula": "BaAg2RuCl8", "space_group": "P-1", "property": "effective masses", "method": {"name": "r²SCAN+rVV10 without spin–orbit coupling or phonons, as the bare bands' conductivity masses, averaged over each edge's carriers at 300 K", "program": "The DFT code and BoltzTraP2 26.3.1"}, "notes": ["A carrier's mass is the harmonic mean over directions.", "The distance to the next band is the least at one k-point, among the states within 0.1 eV of the edge.", "The moments are held in their order, which a real crystal may have lost at 300 K. Another order, even of nearly the same energy, can halve or double a heavy mass.", "The remaining notes are on the crystal's structure and ground state.", "Without a U, the gap in r²SCAN+rVV10 of a compound with moments on an open d shell can be several times too narrow.", "r²SCAN+rVV10 can choose the wrong magnetic order, or give one to a crystal that really has none."], "caution": "Some of these results are doubtful; see the notes after them.", "values": {"electron_mass_mₑ": 4.4, "electron_masses_by_direction_mₑ": {"at 8° from [01−1]": 2.7, "at 17° from [1−10]": 3.4, "at 15° from [110]": 49}, "electron_density_of_states_mass_mₑ": 4.2, "effective_density_of_conduction_states_at_300_K_per_cm3": 2.1e+20, "distance_to_the_next_conduction_band_of_its_spin_eV": 0.12, "hole_mass_mₑ": 7.0, "hole_masses_by_direction_mₑ": {"at 12° from [01−1]": 3.7, "at 9° from [011]": 9.4, "at 3° from the normal to the bc plane": 20}, "hole_density_of_states_mass_mₑ": 8.8, "effective_density_of_valence_states_at_300_K_per_cm3": 6.5e+20, "distance_to_the_next_valence_band_of_its_spin_eV": 0.0}, "structure": {"cell": {"a": 6.313, "b": 6.152, "c": 8.403, "alpha": 62.67, "beta": 90.03, "gamma": 83.88}, "sites": [["Ag", "2i", 0.478, 0.2472, 0.2319], ["Ba", "1a", 0, 0, 0], ["Ru", "1b", 0, 0, 0.5], ["Cl", "2i", -0.0027, 0.3315, 0.2072], ["Cl", "2i", 0.1703, 0.2214, 0.6132], ["Cl", "2i", 0.3251, 0.8339, 0.4509], ["Cl", "2i", 0.4648, 0.715, 0.0861]], "relaxed_in": "r²SCAN+rVV10", "starting_structure": "a calculated one from the Alexandria database"}, "ground_state": {"method": "r²SCAN+rVV10", "program": "dft", "energy_above_hull_meV_per_atom": 47, "magnetic_order": "antiferromagnetic"}, "notes_on_the_results": {"notes": ["The gap of these bands, 0.23 eV, is well under HSE06's, 0.89, so their edges may be other states than the real ones, or have other shapes.", "The magnetic cell is twice as large as the crystal's primitive cell. That folds the bands, so the next band can be the same one, brought from another wavevector.", "The remaining notes are on the crystal's structure and ground state.", "The crystal's relaxation moved far from the starting structure.", "The ground state leaves out spin–orbit coupling, which is strong on Ru, and can change or remove the moments, and with them the order and any gap."], "on_the_method": {"known_error": "We have no test on magnets or on bands as narrow as its electrons' and holes', whose masses depend strongly on the functional, and whose real carriers often hop as small polarons."}}, "run_times": {"this_property": ["r²SCAN+rVV10 single point with band energies, 6 runs (24 atoms, 192 k-points, spin-polarised): from 2.1 min (bands at 50 k-points) to 6.5 min (bands at 320 k-points) on 16 vCPUs (Intel Xeon), summing to 27 min.", "BoltzTraP2, band interpolation and Boltzmann transport (24 atoms, 14 bands, 577 irreducible k-points): 10 s on 4 vCPUs (AMD EPYC).", "Together these used 7.1 vCPU-hours."]}}